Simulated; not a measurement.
{"formula": "Ba4NdMn3O12", "space_group": "R-3m", "property": "lattice thermal conductivity", "of": {"temperature_K": 600}, "method": {"name": "the phonons' Boltzmann equation with three-phonon, four-phonon and isotope scattering but none by electrons or spins, and wave-like tunnelling between branches, on forces from r²SCAN+U", "program": "Our DFT code, phono3py 4.13 and FourPhonon 1.3, with our own scripts for the force constants", "known_error": "In our tests near 300 K, some in PBEsol, crystals that were too anharmonic for this method or had imaginary modes came out at 0.3 to 4 times the measured value."}, "notes": ["The crystal is taken as perfectly ordered, and any mixing of its elements on one kind of site, as in a solid solution, would usually lower the conductivity, and greatly if their masses differ widely.", "The forces are those of the ferromagnetic state that was calculated, at 0 K. Heat that the spins carry is left out, and so is their scattering of phonons. That scattering would lower the lattice's part, above all where the spins are disordered. In r²SCAN+U the crystal has no gap, or one of under 0.1 eV. Heat that electrons carry, which is most of a good metal's, is left out, and so is their scattering of phonons. In our test, InAs, InSb and black phosphorus, whose calculated gaps are under 0.1 eV, came within 13% of their measured conductivities. Cu, TiC and θ-TaN came within 15% of the lattice's part in published calculations that have that scattering, but W was 4 times as high. Al was about 2 to 3.5 times as high as published even without it. TiN, HfN, TaC and NbC, which were checked for their high values, were 4 to 9 times as high as published lattice parts.", "An element's sites are numbered in the order in which the structure lists them.", "The supercells' electrons are smeared by 0.2 eV, which weakens any anomaly that comes from the Fermi surface.", "Wavevectors q are in the reciprocal axes of the conventional cell.", "Our tests of these vibrations against measurement had no crystal with a partly filled 4f shell in the core.", "The remaining notes are on the crystal's structure and ground state.", "Nd is calculated as trivalent, with its 4f electrons held in the core, so their moment and levels are left out. Its PAW file is pslibrary's, regenerated with an added f projector that was set by agreement with VASP.", "r²SCAN+U can choose the wrong magnetic order, or give one to a crystal that really has none."], "caution": "Some of these results are doubtful; see the notes after them.", "values": {"conductivity_W_per_m_K": null}, "structure": {"cell": {"a": 5.832, "c": 29.339}, "sites": [["Ba", "6c", 0, 0, 0.1309], ["Ba", "6c", 0, 0, 0.2769], ["Nd", "3a", 0, 0, 0], ["Mn", "3b", 0, 0, 0.5], ["Mn", "6c", 0, 0, 0.4127], ["O", "18h", 0.1458, 0.8542, 0.4592], ["O", "18h", 0.1545, 0.8455, 0.6184]], "relaxed_in": "r²SCAN+U (U = 1.7 eV on Mn)", "starting_structure": "a calculated one from the Materials Project"}, "ground_state": {"method": "r²SCAN+U", "program": "our DFT code", "energy_above_hull_meV_per_atom": 39, "magnetic_order_without_4f_moments": "ferromagnetic", "kind_of_order_is_decided_in_this_method": false}, "notes_on_the_results": {"notes": ["The conductivity isn't settled, since at 600 K the calculated widths of its phonons are on average 10.6% of their frequencies, and we trust this perturbation theory only up to 8%. Without four-phonon scattering, whose calculated rates are unsure once they are so high, the mean width would be 6.7%. The fitted force constants give no imaginary phonon.", "The solution itself came to 0.84 W/(m K), as a mean over directions. That and the figures below may be far off, and count as no values. In our tests, crystals that were too anharmonic mostly came out at 0.4 to 0.9 times their measured conductivities, but CuI at 4 times. The force constants were fitted to the forces in 70 randomly displaced supercells, without the long-range forces of Born charges, which need a gap.", "By direction, the solution came to 0.74 W/(m K) in the plane of a and b, and 1.03 along c.", "The heat capacity is 2.72 MJ/(m³ K). In displacements as large as classical thermal motion's, the cubic forces are 23% of the harmonic ones. The strongest bonds set that figure, which says little of a loosely held atom. Over all the modes, most of which carry little heat, the phonons' widths are on average 10.6% of their frequencies, and would be 6.7% without four-phonon scattering. Four-phonon collisions make 32% of the scattering of those that carry the heat.", "Half of the heat is carried by phonons below 92 cm⁻¹, and nine tenths below 413, in a spectrum that reaches 770 and whose widest gap runs from 637 to 758. Half is carried by free paths of over 0.63 nm, in modes that hold 5.3% of the heat capacity. Half is carried by phonons that are faster than 1.8 km/s, and half by those that live longer than 0.44 ps. These medians follow whichever modes still carry the heat, so more scattering can raise them.", "By frequency, in steps of 100 cm⁻¹ from zero, the shares of the heat are 52, 21, 11, 6, 4 and 6%, with 1% above 600. By branch, counted from the lowest at each wavevector, the first 6 carry 13, 15, 8, 6, 2 and 2%, and the other 54 together 53%.", "These are the 8 modes with the largest shares of the heat on this mesh of 441 wavevectors, each with its number of equivalent wavevectors, its frequency, speed and lifetime, and their joint share: branch 3 at q = (0, 0, 1/3), ×2, 21 cm⁻¹, 5.1 km/s, 8.6 ps, 3.0%; branch 4 at q = (0, 1/7, 1/3), ×6, 50 cm⁻¹, 4.2 km/s, 1.4 ps, 2.6%; branch 2 at q = (1/7, 0, 0), ×6, 28 cm⁻¹, 2.8 km/s, 2.4 ps, 2.4%; branch 2 at q = (0, 1/7, 1/3), ×6, 29 cm⁻¹, 2.8 km/s, 2.5 ps, 2.1%; branch 3 at q = (1/7, 0, 0), ×6, 48 cm⁻¹, 4.2 km/s, 0.63 ps, 1.4%; branch 4 at q = (0, 1/7, 2/3), ×6, 56 cm⁻¹, 3.8 km/s, 1.1 ps, 1.2%; branch 2 at q = (1/7, 0, 1/3), ×6, 30 cm⁻¹, 2.9 km/s, 1.3 ps, 1.2%; branch 1 at q = (1/7, 0, 0), ×6, 19 cm⁻¹, 3.1 km/s, 0.85 ps, 1.1%. The modes nearest Γ also stand for the longer waves that the mesh misses, so their shares, and those of the lowest frequencies, depend on the mesh. The four-phonon rates are sampled at random, so the lifetime and share of a mode that is scattered mostly that way can be far off.", "It would be 26% higher without four-phonon scattering, the same with one isotope of each element, and 1% lower by relaxation times, which treat every collision as resisting the flow. Tunnelling between modes gives 59% of it, or 0.49 W/(m K), which is left out of the shares of the heat above. Our own correction for the longest sound waves, which phono3py's mesh samples poorly, gives 2% of the conductivity. In grains of 100 nm, whose walls scatter every phonon, it is 0.83 W/(m K), or 99% as much. That includes 0.49 W/(m K) of tunnelling, which was calculated again with the walls' scattering added to the modes' widths. Of the heat in those grains, tunnelling aside, half is carried below 95 cm⁻¹ and nine tenths below 416, and the lowest three branches carry 35%. With tunnelling, the conductivity within such a grain is 0.73 W/(m K) along a, 0.73 along b and 1.02 along c. Tunnelling isn't calculated again for the mean values without four-phonon scattering and with one isotope of each element, but is held at 0.49 W/(m K).", "By the fitted force constants, the lowest optical mode at Γ is 41 cm⁻¹, with 64% of its kinetic energy on O (61% on O2), 24% on Ba (20% on Ba2) and 11% on Mn (11% on Mn2); and the lowest mode of the waves that double the cell, at q = (0, 0, 3/2), is 33 cm⁻¹, moving the atoms mostly perpendicular to c, with 34% of its kinetic energy on Ba (29% on Ba2), 31% on O (26% on O2), 21% on Nd and 15% on Mn (15% on Mn2). Under 40 cm⁻¹ the fit can be off by tens of cm⁻¹, and can hide a weak instability. A mode can be low because its atoms are heavy, so these shares needn't show which atom is held most loosely.", "At 600 K its phonons are strongly damped. Heat then also shifts their frequencies, which is left out, and can change the value by a third or more. The 4f levels of Nd, which scatter phonons and hold heat in a real crystal, are left out.", "A separate calculation of its harmonic spectrum, by frozen waves, found no imaginary mode at its own wavevectors.", "The remaining notes are on the crystal's structure and ground state.", "The magnetic order is undecided, since the lowest states are too close to rank with confidence.", "The ground state's Fermi level lies about 0.1 eV below a gap of about 2.7 eV, with 1 hole between them for every 20 atoms. A functional without exact exchange, or a high symmetry, can spread out a carrier that the real crystal traps.", "The crystal comes out as a metal with its U, which suits insulators: a U favours moments, and an order of charges or orbitals that would open a gap can be missed."]}, "run_times": {"this_property": ["Drawing of randomly displaced supercells: 2 s on 4 vCPUs (AMD EPYC).", "Our DFT code, r²SCAN+U single point, 74 runs (spin-polarised): from 63 s (60 atoms, 20 k-points) to 8.1 min (100 atoms, 48 k-points) on 16 vCPUs, summing to 3.3 h.", "phono3py and FourPhonon, phonon Boltzmann transport with three-phonon scattering and randomly sampled four-phonon processes, after a fit of force constants to given forces (20 atoms, 441 three-phonon q-points): 9.1 min on 16 vCPUs (AMD EPYC).", "Together these used 56 vCPU-hours."]}}